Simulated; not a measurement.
{"formula": "MgIn2F8", "space_group": "C2/m", "property": "lattice thermal conductivity", "of": {"temperature_K": 300}, "method": {"name": "the phonons' Boltzmann equation with three-phonon, four-phonon and isotope scattering, and wave-like tunnelling between branches, on forces from r²SCAN", "program": "The DFT code, phono3py 4.13 and FourPhonon 1.3, with our own scripts for the force constants", "known_error": "In our test of r²SCAN near 300 K on 44 crystals that are bonded in three dimensions, it lay typically 13% above single crystals' measured values and 50% above polycrystals', and one in ten was off by a factor of 2."}, "notes": ["The crystal is taken as perfectly ordered, and any mixing of its elements on one kind of site, as in a solid solution, would usually lower the conductivity, and greatly if their masses differ widely.", "The conductivity is a mean over directions, for the perfect lattice as it is at 0 K, whether or not that survives to this temperature.", "The force constants were fitted to the forces in 128 randomly displaced supercells, with Born charges found by perturbation theory with r²SCAN.", "The strongest bonds set the cubic forces' share, which says little of a loosely held atom.", "The carriers' medians are weighted by the heat that each mode carries, and that of the free path needn't be the product of the other two. These medians follow whichever modes still carry the heat, so more scattering can raise them.", "The carriers' speed along a direction is only its part that way, and the figures that name no direction are of the mean.", "Branches are counted from the lowest at each wavevector.", "The phonons' mesh has 770 wavevectors, and a listed mode's share of the heat is that of all its equivalent wavevectors together. The modes nearest Γ also stand for the longer waves that the mesh misses, so their shares, and those of the lowest frequencies, depend on the mesh.", "Tunnelling between branches is in the conductivity, and is left out of the shares of the heat and of the medians.", "An element's sites are numbered in the order in which the structure lists them.", "Wavevectors q are in the reciprocal axes of the conventional cell.", "The remaining notes are on the crystal's structure and ground state.", "The gap of a halide in r²SCAN is typically 25 to 35% too narrow, by our tests."], "caution": "Some of these results are doubtful; see the notes after them.", "structure": {"cell": {"a": 8.786, "b": 6.647, "c": 4.844, "beta": 106.1}, "sites": [["Mg", "2a", 0, 0, 0], ["In", "4i", 0.3212, 0, 0.5779], ["F", "4i", 0.1472, 0, 0.7768], ["F", "4i", 0.4294, 0, 0.2357], ["F", "8j", 0.1439, 0.1943, 0.2746]], "relaxed_in": "r²SCAN", "starting_structure": "a calculated one from the Alexandria database"}, "values": {"conductivity_W_per_m_K": 4.6, "conductivity_by_axis_W_per_m_K": {"a": 6.7, "b": 4.0, "c": 3.8}, "principal_conductivities_W_per_m_K": [2.8, 4.0, 6.9], "isotopically_pure_conductivity_W_per_m_K": 4.6, "conductivity_in_100_nm_grains_W_per_m_K": 3.6, "conductivity_by_axis_within_one_100_nm_grain_W_per_m_K": {"a": 5.1, "b": 3.1, "c": 3.0}, "frequency_below_which_heat_is_carried_in_100_nm_grains_cm-1": {"50%": 69, "90%": 211}, "percent_of_heat_by_the_lowest_three_branches_in_100_nm_grains": 67, "lattice_thermal_diffusivity_mm2_per_s": 1.6, "isochoric_heat_capacity_MJ_per_m3_K": 2.81, "heat_carriers": {"median_free_path_nm": 19, "median_speed_km_per_s": 2.9, "median_lifetime_ps": 6.0, "percent_of_heat_capacity_that_carries_half_the_heat": 0.92}, "heat_carriers_along_the_best_direction": {"median_speed_km_per_s": 2.8, "median_lifetime_ps": 6.5, "percent_of_heat_capacity_that_carries_half_the_heat": 0.49}, "heat_carriers_along_the_worst_direction": {"median_speed_km_per_s": 1.6, "median_lifetime_ps": 4.2, "percent_of_heat_capacity_that_carries_half_the_heat": 0.93}, "frequency_below_which_heat_is_carried_cm-1": {"50%": 61, "90%": 184}, "percent_of_heat_by_frequency_cm-1": {"0 to 50": 35, "50 to 100": 42, "100 to 150": 10, "150 to 200": 5, "200 to 250": 3, "250 to 300": 2, "over 300": 4}, "percent_of_heat_by_branch": {"1": 22, "2": 29, "3": 23, "4": 5, "5": 3, "6": 2, "7 to 33": 16}, "modes_that_carry_the_most_heat": [{"branch": 3, "at": "q = (1/5, 0, 0)", "equivalent_wavevectors": 2, "frequency_cm-1": 49, "speed_km_per_s": 6.8, "lifetime_ps": 17, "percent_of_heat": 3.0}, {"branch": 3, "at": "q = (0, 0, 1/11)", "equivalent_wavevectors": 2, "frequency_cm-1": 26, "speed_km_per_s": 6.7, "lifetime_ps": 22, "percent_of_heat": 3.0}, {"branch": 2, "at": "q = (0, 1/7, 1/11)", "equivalent_wavevectors": 4, "frequency_cm-1": 30, "speed_km_per_s": 5.0, "lifetime_ps": 17, "percent_of_heat": 2.5}, {"branch": 3, "at": "q = (1/5, 1/7, −1/11)", "equivalent_wavevectors": 4, "frequency_cm-1": 68, "speed_km_per_s": 6.5, "lifetime_ps": 8.7, "percent_of_heat": 2.2}, {"branch": 2, "at": "q = (1/5, 1/7, −1/11)", "equivalent_wavevectors": 4, "frequency_cm-1": 47, "speed_km_per_s": 5.0, "lifetime_ps": 12, "percent_of_heat": 1.9}, {"branch": 3, "at": "q = (0, 1/7, 0)", "equivalent_wavevectors": 2, "frequency_cm-1": 45, "speed_km_per_s": 6.0, "lifetime_ps": 14, "percent_of_heat": 1.8}, {"branch": 3, "at": "q = (1/5, 0, −1/11)", "equivalent_wavevectors": 2, "frequency_cm-1": 66, "speed_km_per_s": 7.0, "lifetime_ps": 9.9, "percent_of_heat": 1.8}, {"branch": 3, "at": "q = (0, 1/7, 1/11)", "equivalent_wavevectors": 4, "frequency_cm-1": 50, "speed_km_per_s": 5.5, "lifetime_ps": 8.9, "percent_of_heat": 1.6}], "heat_capacity_weighted_anharmonic_linewidth_percent_of_frequency": 3.6, "cubic_forces_at_classical_thermal_displacements_percent_of_harmonic": 19, "four_phonon_percent_of_heat_carrying_phonons_scattering": 11, "tunnelling_percent_of_conductivity": 10}, "ground_state": {"method": "r²SCAN", "program": "dft", "energy_above_hull_meV_per_atom": 22, "magnetic_order": "none"}, "notes_on_the_results": {"notes": ["The direction of the lowest principal value lies 13° from the normal to a and b.", "The conductivity would be 12% higher without four-phonon scattering, and 2% lower in the relaxation-time approximation.", "Our own correction for the longest sound waves, which phono3py's mesh samples poorly, gives 12% of the conductivity.", "The grains' walls are taken to scatter every phonon. The conductivity in grains includes 0.45 W/(m K) of tunnelling, which was calculated again with the walls' scattering added to the modes' widths. The values by axis within one grain include tunnelling.", "Tunnelling isn't calculated again for the mean values without four-phonon scattering and with one isotope of each element, but is held at 0.44 W/(m K).", "By the fitted force constants, the lowest optical mode at Γ is 93 cm⁻¹, with 99% of its kinetic energy on F (52% on F1 and 47% on F3); and the lowest mode of the waves that double the cell, at q = (0, 0, 1/2), is 24 cm⁻¹, with 99% of its kinetic energy on F (53% on F1 and 41% on F3). Under 40 cm⁻¹ the fit can be off by tens of cm⁻¹, and can hide a weak instability. A mode can be low because its atoms are heavy, so these shares needn't show which atom is held most loosely.", "A separate calculation of its harmonic spectrum, by frozen waves, found no imaginary mode at its own wavevectors."]}, "run_times": {"this_property": ["Drawing of randomly displaced supercells: 2 s on 4 vCPUs (Intel Xeon).", "r²SCAN single point, 40 runs: from 7 s (33 atoms, 24 k-points) to 16 s (44 atoms, 12 k-points) on 16 vCPUs (AMD EPYC), summing to 6.7 min.", "r²SCAN single point, 92 runs: from 8 s (33 atoms, 6 k-points) to 24 s (44 atoms, 9 k-points) on 4 vCPUs (AMD EPYC), summing to 24 min.", "r²SCAN DFPT permittivity and Born charges with their ground state (11 atoms, 64 k-points, further k-points of its own for the field's response): 18 s on 16 vCPUs (AMD EPYC).", "phono3py and FourPhonon, phonon Boltzmann transport with three-phonon scattering and randomly sampled four-phonon processes, after a fit of force constants to given forces (11 atoms, 770 three-phonon q-points): 5.2 min on 16 vCPUs (AMD EPYC).", "Together these used 4.9 vCPU-hours."]}}